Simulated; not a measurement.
{"material": "amorphous Ta₀.₈Y₀.₂O₂.₃ on 4H-SiC", "family": "amorphous insulators on GaN and silicon carbide", "design": {"channel": "4H-SiC", "host": "Ta", "guest": "Y", "share": 0.2, "nitrogen": 0}, "what": "one periodic stack of amorphous Ta₀.₈Y₀.₂O₂.₃ and 4H-SiC(0001), with two interfaces", "formula": "Ta24Y6C120H24O81Si120", "method": "Quenched from the melt with the learned potential PET-MAD, and partly relaxed in r²SCAN with the channel's inner planes held. The barriers use this stack's line-up, HSE06 edges for the channel, and dielectric-dependent PBE0 edges for the vibrating glass. The channel is two mirrored halves, whose backs are capped with hydrogen and face each other across a gap.", "check_against_measurements": {"summary": "Barriers for holes were compared with 18 photoemission values from three groups, mostly of simple oxides on GaN. A change of insulator within one group's values was 0.63 eV off, against 1.03 eV for predicting no change, but among the metal oxides alone it was hardly better than predicting no change. Barriers for electrons failed the same check (1.6 eV off, no better than no change), and oxynitrides, the interface's own dipole and the other properties are unchecked.", "properties": {"barrier for holes": {"bar": "missed, with an error in a change of 0.63 eV, where 0.5 was allowed and predicting no change gives 1.03", "least_change_taken_as_resolved": "0.65 eV"}}, "failed": {"barrier for electrons": "an error in a change of 1.63 eV, against a bar of 0.50 and 1.60 for predicting no change"}}, "known_limit": "Against 12 measured cases on GaN and SiC, ten of this method's conduction edges were within about 0.8 eV, as often high as low. MgO's was about 3 eV too low, and that of an oxide of Al and Ti 1.5 eV too high. So a change in the barrier for electrons between insulators was no better than predicting none.", "caveats": ["By our own rule, a cell is partly crystallised if its cations' strongest Bragg peak is over half a perfect crystal's. Glassy ones have 0.15 to 0.4 of it, and some lie between.", "The hybrid's gaps of these glasses can miss those of real films by about 2 eV either way. Silica's is 9.9 eV against a measured 8.9 (Afanas'ev and Stesmans, 2000), and MgO's barriers on GaN are 2.3 eV for holes and 0.1 for electrons, against a measured 1.2 and 2.8 (Supardan and colleagues, 2019)."], "quench_ps": 13.8, "partly_crystallised": false, "strongest_bragg_peak_of_the_cations": 0.217, "barriers_ev": {"electrons": 0.479, "holes": 1.953}, "r2scan_gap_at_one_k_point_ev": 2.293, "largest_force_left_ev_angstrom": 0.111, "structure_from_learned_potential": {"lattice_angstrom": [[9.228, 5.328, 0.0], [-9.228, 5.328, 0.0], [0.0, 0.0, 46.495]], "sites_fractional": [["Si", 0.9974, 0.5, 0.5907], ["Si", 0.1651, 0.8344, 0.5887], ["Si", 0.9994, 0.0022, 0.5888], ["Si", 0.1643, 0.3327, 0.589], ["Si", 0.3306, 0.6664, 0.59], ["Si", 0.3311, 0.1616, 0.5902], ["Si", 0.4972, 0.5003, 0.5886], ["Si", 0.6647, 0.8346, 0.5877], ["Si", 0.4971, 0.999, 0.5891], ["Si", 0.6665, 0.3338, 0.589], ["Si", 0.8341, 0.6722, 0.5896], ["Si", 0.8333, 0.1683, 0.5892], ["C", 0.1634, 0.6661, 0.5762], ["C", 0.3326, 0.9992, 0.575], ["C", 0.167, 0.1668, 0.5762], ["C", 0.3307, 0.4993, 0.5758], ["C", 0.4983, 0.8335, 0.576], ["C", 0.4977, 0.3318, 0.5768], ["C", 0.6655, 0.6673, 0.5757], ["C", 0.8327, 0.0016, 0.5755], ["C", 0.6655, 0.1659, 0.5761], ["C", 0.8325, 0.5033, 0.5767], ["C", 0.9994, 0.836, 0.5757], ["C", 0.9987, 0.3346, 0.5757], ["Si", 0.1658, 0.6662, 0.5356], ["Si", 0.3332, 0.9998, 0.535], ["Si", 0.1669, 0.1666, 0.5354], ["Si", 0.3325, 0.4998, 0.5353], ["Si", 0.4994, 0.8334, 0.5352], ["Si", 0.4993, 0.3327, 0.5356], ["Si", 0.6665, 0.6666, 0.5351], ["Si", 0.8334, 0.0006, 0.535], ["Si", 0.6664, 0.1663, 0.5353], ["Si", 0.8335, 0.5009, 0.5356], ["Si", 1.0, 0.8338, 0.5351], ["Si", 0.9999, 0.3339, 0.5353], ["C", 0.1667, 0.5, 0.5218], ["C", 0.3333, 0.8333, 0.5218], ["C", 0.1667, 1.0, 0.5218], ["C", 0.3333, 0.3333, 0.5218], ["C", 0.5, 0.6667, 0.5218], ["C", 0.5, 0.1667, 0.5218], ["C", 0.6667, 0.5, 0.5218], ["C", 0.8333, 0.8333, 0.5218], ["C", 0.6667, 1.0, 0.5218], ["C", 0.8333, 0.3333, 0.5218], ["C", 0.0, 0.6667, 0.5218], ["C", 0.0, 0.1667, 0.5218], ["Si", 0.1667, 0.5, 0.4811], ["Si", 0.3333, 0.8333, 0.4811], ["Si", 0.1667, 1.0, 0.4811], ["Si", 0.3333, 0.3333, 0.4811], ["Si", 0.5, 0.6667, 0.4811], ["Si", 0.5, 0.1667, 0.4811], ["Si", 0.6667, 0.5, 0.4811], ["Si", 0.8333, 0.8333, 0.4811], ["Si", 0.6667, 1.0, 0.4811], ["Si", 0.8333, 0.3333, 0.4811], ["Si", 0.0, 0.6667, 0.4811], ["Si", 0.0, 0.1667, 0.4811], ["C", 0.1667, 0.6667, 0.4675], ["C", 0.3333, 0.0, 0.4675], ["C", 0.1667, 0.1667, 0.4675], ["C", 0.3333, 0.5, 0.4675], ["C", 0.5, 0.8333, 0.4675], ["C", 0.5, 0.3333, 0.4675], ["C", 0.6667, 0.6667, 0.4675], ["C", 0.8333, 0.0, 0.4675], ["C", 0.6667, 0.1667, 0.4675], ["C", 0.8333, 0.5, 0.4675], ["C", 0.0, 0.8333, 0.4675], ["C", 0.0, 0.3333, 0.4675], ["Si", 0.1667, 0.6667, 0.4269], ["Si", 0.3333, 0.0, 0.4269], ["Si", 0.1667, 0.1667, 0.4269], ["Si", 0.3333, 0.5, 0.4269], ["Si", 0.5, 0.8333, 0.4269], ["Si", 0.5, 0.3333, 0.4269], ["Si", 0.6667, 0.6667, 0.4269], ["Si", 0.8333, 0.0, 0.4269], ["Si", 0.6667, 0.1667, 0.4269], ["Si", 0.8333, 0.5, 0.4269], ["Si", 0.0, 0.8333, 0.4269], ["Si", 0.0, 0.3333, 0.4269], ["C", 1.0, 0.5, 0.4135], ["C", 0.1667, 0.8333, 0.4135], ["C", 0.0, 0.0, 0.4135], ["C", 0.1667, 0.3333, 0.4135], ["C", 0.3333, 0.6667, 0.4135], ["C", 0.3333, 0.1667, 0.4135], ["C", 0.5, 0.5, 0.4135], ["C", 0.6667, 0.8333, 0.4135], ["C", 0.5, 1.0, 0.4135], ["C", 0.6667, 0.3333, 0.4135], ["C", 0.8333, 0.6667, 0.4135], ["C", 0.8333, 0.1667, 0.4135], ["Si", 1.0, 0.5, 0.3728], ["Si", 0.1667, 0.8333, 0.3728], ["Si", 0.0, 0.0, 0.3728], ["Si", 0.1667, 0.3333, 0.3728], ["Si", 0.3333, 0.6667, 0.3728], ["Si", 0.3333, 0.1667, 0.3728], ["Si", 0.5, 0.5, 0.3728], ["Si", 0.6667, 0.8333, 0.3728], ["Si", 0.5, 1.0, 0.3728], ["Si", 0.6667, 0.3333, 0.3728], ["Si", 0.8333, 0.6667, 0.3728], ["Si", 0.8333, 0.1667, 0.3728], ["C", 0.1667, 0.6667, 0.3592], ["C", 0.3333, 0.0, 0.3592], ["C", 0.1667, 0.1667, 0.3592], ["C", 0.3333, 0.5, 0.3592], ["C", 0.5, 0.8333, 0.3592], ["C", 0.5, 0.3333, 0.3592], ["C", 0.6667, 0.6667, 0.3592], ["C", 0.8333, 0.0, 0.3592], ["C", 0.6667, 0.1667, 0.3592], ["C", 0.8333, 0.5, 0.3592], ["C", 0.0, 0.8333, 0.3592], ["C", 0.0, 0.3333, 0.3592], ["H", 0.1667, 0.6667, 0.3362], ["H", 0.3333, 0.0, 0.3362], ["H", 0.1667, 0.1667, 0.3362], ["H", 0.3333, 0.5, 0.3362], ["H", 0.5, 0.8333, 0.3362], ["H", 0.5, 0.3333, 0.3362], ["H", 0.6667, 0.6667, 0.3362], ["H", 0.8333, 0.0, 0.3362], ["H", 0.6667, 0.1667, 0.3362], ["H", 0.8333, 0.5, 0.3362], ["H", 0.0, 0.8333, 0.3362], ["H", 0.0, 0.3333, 0.3362], ["Si", 0.9983, 0.5056, 0.0004], ["Si", 0.1655, 0.8381, 0.0039], ["Si", 0.9964, 0.999, 0.9984], ["Si", 0.1647, 0.3409, 1.0], ["Si", 0.3303, 0.6734, 0.9997], ["Si", 0.3339, 0.171, 0.998], ["Si", 0.4981, 0.505, 0.9983], ["Si", 0.6642, 0.8414, 0.9992], ["Si", 0.5053, 0.0086, 0.9985], ["Si", 0.668, 0.3407, 0.9989], ["Si", 0.8312, 0.67, 0.0004], ["Si", 0.8358, 0.1731, 1.0], ["C", 0.1645, 0.6686, 0.0148], ["C", 0.337, 0.0065, 0.0133], ["C", 0.1646, 0.1698, 0.0115], ["C", 0.3324, 0.5057, 0.0132], ["C", 0.498, 0.8388, 0.0131], ["C", 0.5005, 0.3382, 0.0125], ["C", 0.665, 0.6729, 0.0126], ["C", 0.8336, 0.0051, 0.013], ["C", 0.6696, 0.1742, 0.0129], ["C", 0.832, 0.504, 0.0137], ["C", 0.9964, 0.8364, 0.0145], ["C", 0.9984, 0.3384, 0.0138], ["Si", 0.1664, 0.6663, 0.0547], ["Si", 0.3351, 0.0019, 0.0539], ["Si", 0.1663, 0.167, 0.0532], ["Si", 0.3335, 0.5011, 0.0537], ["Si", 0.4995, 0.8342, 0.0538], ["Si", 0.5001, 0.3341, 0.0534], ["Si", 0.6661, 0.6677, 0.0535], ["Si", 0.8336, 0.0008, 0.0538], ["Si", 0.6671, 0.1681, 0.0538], ["Si", 0.8328, 0.5004, 0.0542], ["Si", 0.9987, 0.834, 0.0546], ["Si", 0.9995, 0.334, 0.0543], ["C", 0.1667, 0.5, 0.0676], ["C", 0.3333, 0.8333, 0.0676], ["C", 0.1667, 1.0, 0.0676], ["C", 0.3333, 0.3333, 0.0676], ["C", 0.5, 0.6667, 0.0676], ["C", 0.5, 0.1667, 0.0676], ["C", 0.6667, 0.5, 0.0676], ["C", 0.8333, 0.8333, 0.0676], ["C", 0.6667, 1.0, 0.0676], ["C", 0.8333, 0.3333, 0.0676], ["C", 0.0, 0.6667, 0.0676], ["C", 0.0, 0.1667, 0.0676], ["Si", 0.1667, 0.5, 0.1083], ["Si", 0.3333, 0.8333, 0.1083], ["Si", 0.1667, 1.0, 0.1083], ["Si", 0.3333, 0.3333, 0.1083], ["Si", 0.5, 0.6667, 0.1083], ["Si", 0.5, 0.1667, 0.1083], ["Si", 0.6667, 0.5, 0.1083], ["Si", 0.8333, 0.8333, 0.1083], ["Si", 0.6667, 1.0, 0.1083], ["Si", 0.8333, 0.3333, 0.1083], ["Si", 0.0, 0.6667, 0.1083], ["Si", 0.0, 0.1667, 0.1083], ["C", 0.1667, 0.6667, 0.1219], ["C", 0.3333, 0.0, 0.1219], ["C", 0.1667, 0.1667, 0.1219], ["C", 0.3333, 0.5, 0.1219], ["C", 0.5, 0.8333, 0.1219], ["C", 0.5, 0.3333, 0.1219], ["C", 0.6667, 0.6667, 0.1219], ["C", 0.8333, 0.0, 0.1219], ["C", 0.6667, 0.1667, 0.1219], ["C", 0.8333, 0.5, 0.1219], ["C", 0.0, 0.8333, 0.1219], ["C", 0.0, 0.3333, 0.1219], ["Si", 0.1667, 0.6667, 0.1625], ["Si", 0.3333, 0.0, 0.1625], ["Si", 0.1667, 0.1667, 0.1625], ["Si", 0.3333, 0.5, 0.1625], ["Si", 0.5, 0.8333, 0.1625], ["Si", 0.5, 0.3333, 0.1625], ["Si", 0.6667, 0.6667, 0.1625], ["Si", 0.8333, 0.0, 0.1625], ["Si", 0.6667, 0.1667, 0.1625], ["Si", 0.8333, 0.5, 0.1625], ["Si", 0.0, 0.8333, 0.1625], ["Si", 0.0, 0.3333, 0.1625], ["C", 1.0, 0.5, 0.1759], ["C", 0.1667, 0.8333, 0.1759], ["C", 0.0, 0.0, 0.1759], ["C", 0.1667, 0.3333, 0.1759], ["C", 0.3333, 0.6667, 0.1759], ["C", 0.3333, 0.1667, 0.1759], ["C", 0.5, 0.5, 0.1759], ["C", 0.6667, 0.8333, 0.1759], ["C", 0.5, 1.0, 0.1759], ["C", 0.6667, 0.3333, 0.1759], ["C", 0.8333, 0.6667, 0.1759], ["C", 0.8333, 0.1667, 0.1759], ["Si", 1.0, 0.5, 0.2166], ["Si", 0.1667, 0.8333, 0.2166], ["Si", 0.0, 0.0, 0.2166], ["Si", 0.1667, 0.3333, 0.2166], ["Si", 0.3333, 0.6667, 0.2166], ["Si", 0.3333, 0.1667, 0.2166], ["Si", 0.5, 0.5, 0.2166], ["Si", 0.6667, 0.8333, 0.2166], ["Si", 0.5, 1.0, 0.2166], ["Si", 0.6667, 0.3333, 0.2166], ["Si", 0.8333, 0.6667, 0.2166], ["Si", 0.8333, 0.1667, 0.2166], ["C", 0.1667, 0.6667, 0.2302], ["C", 0.3333, 0.0, 0.2302], ["C", 0.1667, 0.1667, 0.2302], ["C", 0.3333, 0.5, 0.2302], ["C", 0.5, 0.8333, 0.2302], ["C", 0.5, 0.3333, 0.2302], ["C", 0.6667, 0.6667, 0.2302], ["C", 0.8333, 0.0, 0.2302], ["C", 0.6667, 0.1667, 0.2302], ["C", 0.8333, 0.5, 0.2302], ["C", 0.0, 0.8333, 0.2302], ["C", 0.0, 0.3333, 0.2302], ["H", 0.1667, 0.6667, 0.2532], ["H", 0.3333, 0.0, 0.2532], ["H", 0.1667, 0.1667, 0.2532], ["H", 0.3333, 0.5, 0.2532], ["H", 0.5, 0.8333, 0.2532], ["H", 0.5, 0.3333, 0.2532], ["H", 0.6667, 0.6667, 0.2532], ["H", 0.8333, 0.0, 0.2532], ["H", 0.6667, 0.1667, 0.2532], ["H", 0.8333, 0.5, 0.2532], ["H", 0.0, 0.8333, 0.2532], ["H", 0.0, 0.3333, 0.2532], ["O", 0.6766, 0.6942, 0.6744], ["O", 0.9953, 0.5086, 0.9646], ["O", 0.8404, 0.1751, 0.6248], ["Ta", 0.0211, 0.1814, 0.6535], ["O", 0.4021, 0.1104, 0.8817], ["Ta", 0.3296, 0.9799, 0.648], ["O", 0.7742, 0.9131, 0.9156], ["O", 0.3596, 0.0812, 0.6828], ["O", 0.6793, 0.354, 0.9628], ["O", 0.1592, 0.5544, 0.9205], ["O", 0.0812, 0.9022, 0.6933], ["O", 0.3341, 0.5194, 0.6772], ["Y", 0.2734, 0.2036, 0.777], ["O", 0.6821, 0.4892, 0.7258], ["O", 0.3256, 0.136, 0.6251], ["O", 0.5348, 0.1448, 0.7547], ["Y", 0.4785, 0.1655, 0.9314], ["Y", 0.5547, 0.2472, 0.7063], ["O", 0.6187, 0.3936, 0.91], ["O", 0.5038, 0.3707, 0.6761], ["O", 0.1554, 0.8296, 0.9696], ["O", 0.0995, 0.1165, 0.7419], ["O", 0.6179, 0.2191, 0.8106], ["O", 0.8719, 0.9907, 0.7747], ["O", 0.2962, 0.8409, 0.7909], ["O", 0.9984, 0.4703, 0.8524], ["O", 0.6926, 0.2708, 0.8637], ["O", 0.8521, 0.2191, 0.7886], ["Ta", 0.167, 0.7161, 0.9398], ["O", 0.1164, 0.2269, 0.8038], ["O", 0.4975, 0.5061, 0.6236], ["O", 0.6332, 0.7019, 0.8519], ["O", 0.0637, 0.5819, 0.6991], ["O", 0.1363, 0.3193, 0.9129], ["Ta", 0.1965, 0.1032, 0.7117], ["O", 0.6782, 0.327, 0.6239], ["O", 0.2468, 0.9672, 0.7385], ["O", 0.1529, 0.3594, 0.9653], ["O", 0.663, 0.8683, 0.9647], ["O", 0.6556, 0.1627, 0.674], ["Ta", 0.4886, 0.1869, 0.8431], ["O", 0.1685, 0.8468, 0.6238], ["O", 0.8406, 0.7043, 0.6246], ["O", 0.4487, 0.7804, 0.8825], ["O", 0.7502, 0.6528, 0.9129], ["O", 0.9902, 0.6938, 0.9247], ["Y", 0.1757, 0.5688, 0.6583], ["O", 0.881, 0.4186, 0.9128], ["Ta", 0.0122, 0.3472, 0.9342], ["O", 0.8093, 0.3274, 0.7347], ["Ta", 0.7054, 0.0202, 0.935], ["O", 0.9253, 0.9492, 0.8316], ["O", 0.1598, 0.1958, 0.6788], ["O", 0.8022, 0.4484, 0.6793], ["O", 0.2021, 0.8023, 0.864], ["O", 0.3141, 0.6798, 0.9645], ["O", 0.3421, 0.1695, 0.9635], ["Ta", 0.3741, 0.9127, 0.8822], ["O", 0.847, 0.181, 0.9635], ["O", 0.1504, 0.3162, 0.6243], ["O", 0.8129, 0.6202, 0.8595], ["O", 0.2568, 0.8047, 0.6727], ["Ta", 0.3893, 0.9239, 0.7585], ["O", 0.5363, 0.0328, 0.9636], ["O", 0.3604, 0.6694, 0.8258], ["O", 0.3117, 0.7765, 0.7306], ["O", 0.8248, 0.6589, 0.9652], ["O", 0.4565, 0.5304, 0.8935], ["Ta", 0.7145, 0.2652, 0.7765], ["O", 0.9907, 0.734, 0.812], ["Ta", 0.8067, 0.834, 0.6485], ["O", 0.9864, 0.0063, 0.6246], ["O", 0.4648, 0.4219, 0.7753], ["Ta", 0.6447, 0.5448, 0.7635], ["Ta", 0.156, 0.7902, 0.7108], ["O", 0.7619, 0.463, 0.7784], ["Ta", 0.5217, 0.7963, 0.8442], ["O", 0.045, 0.9514, 0.9039], ["Ta", 0.6839, 0.8531, 0.7749], ["Ta", 0.9112, 0.8528, 0.9285], ["Ta", 0.4959, 0.5236, 0.6638], ["Ta", 0.8739, 0.5058, 0.7175], ["O", 0.2998, 0.887, 0.9216], ["O", 0.5755, 0.0326, 0.9104], ["O", 0.3696, 0.2452, 0.7283], ["Y", 0.345, 0.5121, 0.9324], ["O", 0.9878, 0.4884, 0.6258], ["O", 0.5718, 0.9238, 0.7585], ["O", 0.3435, 0.1372, 0.8165], ["O", 0.492, 0.9802, 0.8465], ["O", 0.9782, 0.3189, 0.6694], ["O", 0.7156, 0.6916, 0.7958], ["Ta", 0.8705, 0.309, 0.8727], ["Ta", 0.6154, 0.533, 0.8791], ["O", 0.4833, 0.9955, 0.6249], ["O", 0.6754, 0.8407, 0.6236], ["Ta", 0.9279, 0.1141, 0.8123], ["O", 0.5245, 0.378, 0.8519], ["O", 0.3287, 0.6641, 0.6241], ["Y", 0.1439, 0.6696, 0.8273], ["O", 0.6589, 0.907, 0.8132], ["O", 0.86, 0.1871, 0.9104], ["O", 0.6374, 0.7053, 0.7462], ["O", 0.4894, 0.5069, 0.9639], ["Ta", 0.8463, 0.7477, 0.8293], ["O", 0.9798, 0.9727, 0.9635], ["Ta", 0.7937, 0.304, 0.6524], ["O", 0.8707, 0.0028, 0.671], ["O", 0.8872, 0.1761, 0.8476], ["O", 0.9813, 0.69, 0.7356], ["Ta", 0.7922, 0.5132, 0.9335]]}, "structure_after_r2scan": {"lattice_angstrom": [[9.228, 5.328, 0.0], [-9.228, 5.328, 0.0], [0.0, 0.0, 46.495]], "sites_fractional": [["Si", 0.9979, 0.497, 0.5909], ["Si", 0.1658, 0.8317, 0.5889], ["Si", 0.0001, 0.9999, 0.5886], ["Si", 0.1656, 0.3303, 0.5894], ["Si", 0.3326, 0.6645, 0.5898], ["Si", 0.332, 0.1591, 0.5904], ["Si", 0.4981, 0.4973, 0.5889], ["Si", 0.6647, 0.8325, 0.5874], ["Si", 0.4983, 0.9968, 0.5886], ["Si", 0.6678, 0.3319, 0.5897], ["Si", 0.8342, 0.6698, 0.5896], ["Si", 0.8344, 0.1655, 0.5891], ["C", 0.1642, 0.6638, 0.5765], ["C", 0.3329, 0.9969, 0.5751], ["C", 0.1679, 0.1649, 0.5764], ["C", 0.3319, 0.497, 0.576], ["C", 0.499, 0.8318, 0.5756], ["C", 0.4989, 0.3296, 0.5771], ["C", 0.6655, 0.665, 0.5758], ["C", 0.8332, 0.9992, 0.5755], ["C", 0.6666, 0.1646, 0.5762], ["C", 0.833, 0.5013, 0.577], ["C", 0.0002, 0.8338, 0.5758], ["C", 0.9999, 0.3324, 0.576], ["Si", 0.1658, 0.6657, 0.5357], ["Si", 0.3332, 0.9995, 0.535], ["Si", 0.1671, 0.1663, 0.5355], ["Si", 0.3326, 0.4992, 0.5354], ["Si", 0.4995, 0.833, 0.535], ["Si", 0.4995, 0.3321, 0.5357], ["Si", 0.6664, 0.6661, 0.5351], ["Si", 0.8334, 0.0003, 0.5349], ["Si", 0.6666, 0.1662, 0.5354], ["Si", 0.8335, 0.5006, 0.5358], ["Si", 0.0001, 0.8334, 0.5352], ["Si", 0.0002, 0.3335, 0.5354], ["C", 0.1667, 0.5, 0.5218], ["C", 0.3333, 0.8333, 0.5218], ["C", 0.1667, 1.0, 0.5218], ["C", 0.3333, 0.3333, 0.5218], ["C", 0.5, 0.6667, 0.5218], ["C", 0.5, 0.1667, 0.5218], ["C", 0.6667, 0.5, 0.5218], ["C", 0.8333, 0.8333, 0.5218], ["C", 0.6667, 1.0, 0.5218], ["C", 0.8333, 0.3333, 0.5218], ["C", 0.0, 0.6667, 0.5218], ["C", 0.0, 0.1667, 0.5218], ["Si", 0.1667, 0.5, 0.4811], ["Si", 0.3333, 0.8333, 0.4811], ["Si", 0.1667, 1.0, 0.4811], ["Si", 0.3333, 0.3333, 0.4811], ["Si", 0.5, 0.6667, 0.4811], ["Si", 0.5, 0.1667, 0.4811], ["Si", 0.6667, 0.5, 0.4811], ["Si", 0.8333, 0.8333, 0.4811], ["Si", 0.6667, 1.0, 0.4811], ["Si", 0.8333, 0.3333, 0.4811], ["Si", 0.0, 0.6667, 0.4811], ["Si", 0.0, 0.1667, 0.4811], ["C", 0.1667, 0.6667, 0.4675], ["C", 0.3333, 0.0, 0.4675], ["C", 0.1667, 0.1667, 0.4675], ["C", 0.3333, 0.5, 0.4675], ["C", 0.5, 0.8333, 0.4675], ["C", 0.5, 0.3333, 0.4675], ["C", 0.6667, 0.6667, 0.4675], ["C", 0.8333, 0.0, 0.4675], ["C", 0.6667, 0.1667, 0.4675], ["C", 0.8333, 0.5, 0.4675], ["C", 0.0, 0.8333, 0.4675], ["C", 0.0, 0.3333, 0.4675], ["Si", 0.1667, 0.6667, 0.4269], ["Si", 0.3333, 0.0, 0.4269], ["Si", 0.1667, 0.1667, 0.4269], ["Si", 0.3333, 0.5, 0.4269], ["Si", 0.5, 0.8333, 0.4269], ["Si", 0.5, 0.3333, 0.4269], ["Si", 0.6667, 0.6667, 0.4269], ["Si", 0.8333, 0.0, 0.4269], ["Si", 0.6667, 0.1667, 0.4269], ["Si", 0.8333, 0.5, 0.4269], ["Si", 0.0, 0.8333, 0.4269], ["Si", 0.0, 0.3333, 0.4269], ["C", 1.0, 0.5, 0.4135], ["C", 0.1667, 0.8333, 0.4135], ["C", 0.0, 0.0, 0.4135], ["C", 0.1667, 0.3333, 0.4135], ["C", 0.3333, 0.6667, 0.4135], ["C", 0.3333, 0.1667, 0.4135], ["C", 0.5, 0.5, 0.4135], ["C", 0.6667, 0.8333, 0.4135], ["C", 0.5, 1.0, 0.4135], ["C", 0.6667, 0.3333, 0.4135], ["C", 0.8333, 0.6667, 0.4135], ["C", 0.8333, 0.1667, 0.4135], ["Si", 1.0, 0.5, 0.3728], ["Si", 0.1667, 0.8333, 0.3728], ["Si", 0.0, 0.0, 0.3728], ["Si", 0.1667, 0.3333, 0.3728], ["Si", 0.3333, 0.6667, 0.3728], ["Si", 0.3333, 0.1667, 0.3728], ["Si", 0.5, 0.5, 0.3728], ["Si", 0.6667, 0.8333, 0.3728], ["Si", 0.5, 1.0, 0.3728], ["Si", 0.6667, 0.3333, 0.3728], ["Si", 0.8333, 0.6667, 0.3728], ["Si", 0.8333, 0.1667, 0.3728], ["C", 0.1667, 0.6667, 0.3592], ["C", 0.3333, 0.0, 0.3592], ["C", 0.1667, 0.1667, 0.3592], ["C", 0.3333, 0.5, 0.3592], ["C", 0.5, 0.8333, 0.3592], ["C", 0.5, 0.3333, 0.3592], ["C", 0.6667, 0.6667, 0.3592], ["C", 0.8333, 0.0, 0.3592], ["C", 0.6667, 0.1667, 0.3592], ["C", 0.8333, 0.5, 0.3592], ["C", 0.0, 0.8333, 0.3592], ["C", 0.0, 0.3333, 0.3592], ["H", 0.1667, 0.6667, 0.3362], ["H", 0.3333, 0.0, 0.3362], ["H", 0.1667, 0.1667, 0.3362], ["H", 0.3333, 0.5, 0.3362], ["H", 0.5, 0.8333, 0.3362], ["H", 0.5, 0.3333, 0.3362], ["H", 0.6667, 0.6667, 0.3362], ["H", 0.8333, 0.0, 0.3362], ["H", 0.6667, 0.1667, 0.3362], ["H", 0.8333, 0.5, 0.3362], ["H", 0.0, 0.8333, 0.3362], ["H", 0.0, 0.3333, 0.3362], ["Si", 0.998, 0.5008, 0.0007], ["Si", 0.1658, 0.8347, 0.0033], ["Si", 0.9958, 0.9945, 0.9989], ["Si", 0.167, 0.3374, 0.0004], ["Si", 0.3317, 0.6701, 0.0004], ["Si", 0.3351, 0.1673, 0.9979], ["Si", 0.4988, 0.5019, 0.9984], ["Si", 0.6649, 0.8366, 0.0003], ["Si", 0.5054, 0.0045, 0.9991], ["Si", 0.6684, 0.3363, 0.9999], ["Si", 0.8326, 0.6659, 0.0005], ["Si", 0.8363, 0.1684, 0.0004], ["C", 0.1646, 0.6657, 0.0146], ["C", 0.3365, 0.0026, 0.0132], ["C", 0.1654, 0.1662, 0.0113], ["C", 0.3336, 0.5028, 0.0133], ["C", 0.4989, 0.8353, 0.0135], ["C", 0.5005, 0.3351, 0.0124], ["C", 0.6664, 0.6689, 0.0126], ["C", 0.834, 0.0015, 0.0134], ["C", 0.6703, 0.1705, 0.0132], ["C", 0.8328, 0.5006, 0.0139], ["C", 0.9977, 0.833, 0.0144], ["C", 0.9998, 0.335, 0.0137], ["Si", 0.1662, 0.6658, 0.0546], ["Si", 0.3348, 0.0011, 0.0539], ["Si", 0.1664, 0.1662, 0.0531], ["Si", 0.3336, 0.5006, 0.0539], ["Si", 0.4994, 0.8336, 0.054], ["Si", 0.5, 0.3336, 0.0534], ["Si", 0.6663, 0.6669, 0.0536], ["Si", 0.8337, 0.0002, 0.054], ["Si", 0.6673, 0.1674, 0.0539], ["Si", 0.833, 0.4999, 0.0543], ["Si", 0.9989, 0.8333, 0.0545], ["Si", 0.9997, 0.3335, 0.0543], ["C", 0.1667, 0.5, 0.0676], ["C", 0.3333, 0.8333, 0.0676], ["C", 0.1667, 1.0, 0.0676], ["C", 0.3333, 0.3333, 0.0676], ["C", 0.5, 0.6667, 0.0676], ["C", 0.5, 0.1667, 0.0676], ["C", 0.6667, 0.5, 0.0676], ["C", 0.8333, 0.8333, 0.0676], ["C", 0.6667, 1.0, 0.0676], ["C", 0.8333, 0.3333, 0.0676], ["C", 0.0, 0.6667, 0.0676], ["C", 0.0, 0.1667, 0.0676], ["Si", 0.1667, 0.5, 0.1083], ["Si", 0.3333, 0.8333, 0.1083], ["Si", 0.1667, 1.0, 0.1083], ["Si", 0.3333, 0.3333, 0.1083], ["Si", 0.5, 0.6667, 0.1083], ["Si", 0.5, 0.1667, 0.1083], ["Si", 0.6667, 0.5, 0.1083], ["Si", 0.8333, 0.8333, 0.1083], ["Si", 0.6667, 1.0, 0.1083], ["Si", 0.8333, 0.3333, 0.1083], ["Si", 0.0, 0.6667, 0.1083], ["Si", 0.0, 0.1667, 0.1083], ["C", 0.1667, 0.6667, 0.1219], ["C", 0.3333, 0.0, 0.1219], ["C", 0.1667, 0.1667, 0.1219], ["C", 0.3333, 0.5, 0.1219], ["C", 0.5, 0.8333, 0.1219], ["C", 0.5, 0.3333, 0.1219], ["C", 0.6667, 0.6667, 0.1219], ["C", 0.8333, 0.0, 0.1219], ["C", 0.6667, 0.1667, 0.1219], ["C", 0.8333, 0.5, 0.1219], ["C", 0.0, 0.8333, 0.1219], ["C", 0.0, 0.3333, 0.1219], ["Si", 0.1667, 0.6667, 0.1625], ["Si", 0.3333, 0.0, 0.1625], ["Si", 0.1667, 0.1667, 0.1625], ["Si", 0.3333, 0.5, 0.1625], ["Si", 0.5, 0.8333, 0.1625], ["Si", 0.5, 0.3333, 0.1625], ["Si", 0.6667, 0.6667, 0.1625], ["Si", 0.8333, 0.0, 0.1625], ["Si", 0.6667, 0.1667, 0.1625], ["Si", 0.8333, 0.5, 0.1625], ["Si", 0.0, 0.8333, 0.1625], ["Si", 0.0, 0.3333, 0.1625], ["C", 1.0, 0.5, 0.1759], ["C", 0.1667, 0.8333, 0.1759], ["C", 0.0, 0.0, 0.1759], ["C", 0.1667, 0.3333, 0.1759], ["C", 0.3333, 0.6667, 0.1759], ["C", 0.3333, 0.1667, 0.1759], ["C", 0.5, 0.5, 0.1759], ["C", 0.6667, 0.8333, 0.1759], ["C", 0.5, 1.0, 0.1759], ["C", 0.6667, 0.3333, 0.1759], ["C", 0.8333, 0.6667, 0.1759], ["C", 0.8333, 0.1667, 0.1759], ["Si", 1.0, 0.5, 0.2166], ["Si", 0.1667, 0.8333, 0.2166], ["Si", 0.0, 0.0, 0.2166], ["Si", 0.1667, 0.3333, 0.2166], ["Si", 0.3333, 0.6667, 0.2166], ["Si", 0.3333, 0.1667, 0.2166], ["Si", 0.5, 0.5, 0.2166], ["Si", 0.6667, 0.8333, 0.2166], ["Si", 0.5, 1.0, 0.2166], ["Si", 0.6667, 0.3333, 0.2166], ["Si", 0.8333, 0.6667, 0.2166], ["Si", 0.8333, 0.1667, 0.2166], ["C", 0.1667, 0.6667, 0.2302], ["C", 0.3333, 0.0, 0.2302], ["C", 0.1667, 0.1667, 0.2302], ["C", 0.3333, 0.5, 0.2302], ["C", 0.5, 0.8333, 0.2302], ["C", 0.5, 0.3333, 0.2302], ["C", 0.6667, 0.6667, 0.2302], ["C", 0.8333, 0.0, 0.2302], ["C", 0.6667, 0.1667, 0.2302], ["C", 0.8333, 0.5, 0.2302], ["C", 0.0, 0.8333, 0.2302], ["C", 0.0, 0.3333, 0.2302], ["H", 0.1667, 0.6667, 0.2532], ["H", 0.3333, 0.0, 0.2532], ["H", 0.1667, 0.1667, 0.2532], ["H", 0.3333, 0.5, 0.2532], ["H", 0.5, 0.8333, 0.2532], ["H", 0.5, 0.3333, 0.2532], ["H", 0.6667, 0.6667, 0.2532], ["H", 0.8333, 0.0, 0.2532], ["H", 0.6667, 0.1667, 0.2532], ["H", 0.8333, 0.5, 0.2532], ["H", 0.0, 0.8333, 0.2532], ["H", 0.0, 0.3333, 0.2532], ["O", 0.674, 0.6929, 0.6741], ["O", 0.9922, 0.4988, 0.9644], ["O", 0.8429, 0.1693, 0.6248], ["Ta", 0.0286, 0.1732, 0.6541], ["O", 0.4207, 0.082, 0.8797], ["Ta", 0.3337, 0.9731, 0.6474], ["O", 0.7755, 0.8871, 0.9162], ["O", 0.3663, 0.0762, 0.6821], ["O", 0.6826, 0.3466, 0.9638], ["O", 0.1649, 0.5438, 0.9216], ["O", 0.0955, 0.8865, 0.6968], ["O", 0.336, 0.5078, 0.6773], ["Y", 0.2827, 0.1652, 0.7784], ["O", 0.7044, 0.4538, 0.7314], ["O", 0.3267, 0.1305, 0.6254], ["O", 0.5717, 0.1201, 0.7511], ["Y", 0.4768, 0.1423, 0.9322], ["Y", 0.5657, 0.2353, 0.7061], ["O", 0.634, 0.364, 0.9099], ["O", 0.5183, 0.373, 0.6791], ["O", 0.1553, 0.8236, 0.9687], ["O", 0.1101, 0.0898, 0.7432], ["O", 0.6217, 0.1588, 0.8087], ["O", 0.8933, 0.9449, 0.7784], ["O", 0.3211, 0.813, 0.79], ["O", 0.0267, 0.4429, 0.8526], ["O", 0.717, 0.2431, 0.8611], ["O", 0.8692, 0.174, 0.7916], ["Ta", 0.1735, 0.707, 0.9403], ["O", 0.1318, 0.186, 0.8069], ["O", 0.5006, 0.4982, 0.624], ["O", 0.6572, 0.6747, 0.8567], ["O", 0.0801, 0.5708, 0.6984], ["O", 0.1431, 0.3115, 0.9118], ["Ta", 0.2085, 0.0888, 0.7121], ["O", 0.682, 0.325, 0.6247], ["O", 0.2754, 0.9519, 0.7394], ["O", 0.1606, 0.355, 0.9652], ["O", 0.6629, 0.8582, 0.9655], ["O", 0.6574, 0.1473, 0.6724], ["Ta", 0.5102, 0.1613, 0.8425], ["O", 0.1692, 0.8405, 0.6243], ["O", 0.8391, 0.6997, 0.6249], ["O", 0.4583, 0.7425, 0.8861], ["O", 0.7515, 0.6256, 0.9138], ["O", 0.9941, 0.6757, 0.9244], ["Y", 0.1814, 0.558, 0.6571], ["O", 0.8912, 0.3981, 0.9127], ["Ta", 0.0208, 0.3348, 0.9347], ["O", 0.8689, 0.3234, 0.74], ["Ta", 0.7179, 0.0039, 0.9355], ["O", 0.9507, 0.9125, 0.8362], ["O", 0.1623, 0.1819, 0.6804], ["O", 0.8084, 0.4241, 0.6831], ["O", 0.2236, 0.7705, 0.8641], ["O", 0.3166, 0.6757, 0.965], ["O", 0.3464, 0.1642, 0.9633], ["Ta", 0.3926, 0.8847, 0.8832], ["O", 0.8512, 0.1719, 0.9639], ["O", 0.1553, 0.3149, 0.625], ["O", 0.8306, 0.58, 0.8621], ["O", 0.2699, 0.7995, 0.6728], ["Ta", 0.4186, 0.9009, 0.7581], ["O", 0.5347, 0.0248, 0.9643], ["O", 0.3894, 0.6397, 0.8276], ["O", 0.3377, 0.7592, 0.7294], ["O", 0.8334, 0.6527, 0.9651], ["O", 0.4563, 0.4777, 0.8936], ["Ta", 0.7395, 0.2266, 0.7772], ["O", 0.0115, 0.6955, 0.814], ["Ta", 0.8035, 0.8297, 0.6479], ["O", 0.988, 0.002, 0.6246], ["O", 0.479, 0.3784, 0.7802], ["Ta", 0.6599, 0.5022, 0.7693], ["Ta", 0.1774, 0.7762, 0.7119], ["O", 0.7749, 0.419, 0.7842], ["Ta", 0.5432, 0.7657, 0.8481], ["O", 0.054, 0.9351, 0.9072], ["Ta", 0.7033, 0.8152, 0.779], ["Ta", 0.9142, 0.832, 0.9306], ["Ta", 0.4996, 0.5158, 0.6642], ["Ta", 0.8992, 0.4855, 0.7206], ["O", 0.3069, 0.8745, 0.921], ["O", 0.5821, 0.0056, 0.9112], ["O", 0.3821, 0.2255, 0.7299], ["Y", 0.3548, 0.5075, 0.9307], ["O", 0.9886, 0.4825, 0.6261], ["O", 0.5967, 0.8935, 0.7624], ["O", 0.3589, 0.1013, 0.817], ["O", 0.5184, 0.9439, 0.8488], ["O", 0.9819, 0.3075, 0.6697], ["O", 0.7316, 0.6501, 0.801], ["Ta", 0.8931, 0.2856, 0.8731], ["Ta", 0.6251, 0.4984, 0.8803], ["O", 0.4869, 0.9908, 0.6244], ["O", 0.673, 0.8391, 0.6235], ["Ta", 0.9446, 0.0713, 0.8164], ["O", 0.5473, 0.3506, 0.8502], ["O", 0.3349, 0.664, 0.6239], ["Y", 0.1728, 0.6391, 0.8273], ["O", 0.6887, 0.8748, 0.8174], ["O", 0.8711, 0.1662, 0.9112], ["O", 0.65, 0.6612, 0.7518], ["O", 0.4904, 0.5048, 0.9639], ["Ta", 0.8712, 0.7104, 0.8327], ["O", 0.9731, 0.9621, 0.964], ["Ta", 0.798, 0.295, 0.6522], ["O", 0.8741, 0.9968, 0.6712], ["O", 0.912, 0.1447, 0.8509], ["O", 0.0089, 0.6693, 0.7385], ["Ta", 0.8036, 0.494, 0.9344]]}, "definitions": "The barrier for holes is the channel's valence edge less the insulator's, and that for electrons is the insulator's conduction edge less the channel's. By our own rule, the glass's valence edge passes over one filled level for every 20 anions, which in oxides usually puts it 0.2 to 0.7 eV under the highest, and with nitrogen can put it further. Its conduction edge passes over up to as many empty levels that are spread over fewer than ten atoms.", "run_times": ["r²SCAN and HSE06 on the channel's crystal (8 atoms): 8 s on 16 vCPUs (Intel Xeon).", "melt, quench and vibrations of the glass with PET-MAD, 6 runs (99 atoms): 1,159 to 2,492 s each on 4 vCPUs (AMD EPYC, Intel Xeon).", "r²SCAN relaxation of the glass in the DFT code, 6 runs (99 atoms): 208 to 518 s each on 16 vCPUs (AMD EPYC, Intel Xeon).", "levels of the glass in the DFT code, once with HSE06 and twice with dielectric-dependent PBE0, 6 runs (99 atoms): 199 to 825 s each on 16 vCPUs (AMD EPYC, Intel Xeon).", "melt and quench of the insulator on the channel with PET-MAD, 10 runs (279 atoms): 1,349 to 1,879 s each on 16 vCPUs (AMD EPYC).", "r²SCAN relaxation of the stack in the DFT code, 10 runs (375 atoms): 204 to 418 s each on 16 vCPUs (AMD EPYC, Intel Xeon)."]}